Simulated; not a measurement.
{"formula": "Cu2HfTe3", "space_group": "C2/m", "property": "elastic stiffness", "method": {"name": "r²SCAN, from the stresses under strains of about 1% with the atoms relaxed, at 0 K", "program": "dft", "known_error": "In our tests of r²SCAN on semiconductors and insulators without moments, the bulk modulus was typically 6% from the measured one (167 crystals), and the shear modulus 4%, mostly too high (57)."}, "notes": ["The constants are the independent ones, in Voigt's notation, with x along a and y in the plane of a and b.", "The first three moduli are a polycrystal's, as Hill's means of Reuss's and Voigt's bounds, and they give the sound speeds and the Debye temperature. The hydrostatic bulk modulus is a single crystal's, in the limit of zero pressure. The minimum conductivity is Cahill's estimate of what vibrations alone would carry in the same solid fully disordered, at high temperature, and isn't the crystal's.", "An elastically stable crystal can still have unstable vibrations.", "The values leave out spin–orbit coupling.", "The remaining notes are on the crystal's structure and ground state.", "The ground state's two gaps alone don't show whether spin–orbit coupling has inverted the bands.", "r²SCAN puts Cu's and Ag's filled d levels too high, so such a compound's gap is typically 0.6 to 1.1 eV too narrow, and can close."], "values": {"bulk_modulus_GPa": 46.1, "shear_modulus_GPa": 26.1, "young_modulus_GPa": 65.9, "poisson_ratio": 0.26, "elastically_stable": true, "elastic_constants_GPa": {"C11": 91.1, "C12": 25.5, "C13": 23.5, "C22": 98.7, "C23": 29.8, "C33": 79.0, "C44": 25.2, "C55": 21.1, "C66": 25.0, "C15": 13.0, "C25": 3.6, "C35": 3.3, "C46": 1.1}, "density_g_per_cm3": 7.6, "hydrostatic_bulk_modulus_GPa": 44.7, "bulk_modulus_bounds_GPa": [44.7, 47.4], "shear_modulus_bounds_GPa": [25.3, 26.9], "universal_anisotropy_index": 0.37, "bulk_over_shear_modulus": 1.76, "young_moduli_along_x_y_z_GPa": [74.5, 84.2, 67.0], "linear_compressibilities_along_x_y_z_per_TPa": [8.27, 5.75, 8.34], "longitudinal_sound_speed_km_per_s": 3.26, "transverse_sound_speed_km_per_s": 1.85, "mean_sound_speed_km_per_s": 2.06, "debye_temperature_K": 210, "minimum_lattice_thermal_conductivity_W_per_m_K": 0.45}, "structure": {"cell": {"a": 20.421, "b": 4.079, "c": 7.314, "beta": 98.89}, "sites": [["Cu", "4i", 0.0487, 0, 0.1492], ["Cu", "4i", 0.2859, 0, 0.5752], ["Hf", "4i", 0.3535, 0, 0.9469], ["Te", "4i", 0.0807, 0, 0.8226], ["Te", "4i", 0.2496, 0, 0.2176], ["Te", "4i", 0.4152, 0, 0.6389]], "relaxed_in": "r²SCAN", "starting_structure": "a measured one from the Crystallography Open Database"}, "ground_state": {"method": "r²SCAN", "program": "dft", "energy_above_hull_meV_per_atom": 0, "magnetic_order": "none"}, "run_times": {"this_property": ["r²SCAN relaxation in a fixed cell for the elastic constants, 8 runs (12 atoms, 1,568 k-points): from 6.1 min (6 steps) to 18 min (7 steps) on 16 vCPUs (AMD EPYC), summing to 99 min."]}}